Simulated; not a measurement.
{"formula": "Tl6IBr5", "space_group": "C2/m", "property": "Bader charges", "method": {"name": "r²SCAN+rVV10, with Bader's analysis of the density", "program": "our DFT code", "known_error": "In our tests on over 100 crystals, our DFT code's and VASP's mean charges of an element differed by 0.01 e in the median, and by about 0.3 e at most, in perchlorates, where our DFT code's match a calculation with all the electrons."}, "notes": ["A Bader charge is not an oxidation state: in a salt it's usually smaller, and in an alloy it also counts how the atoms share the space.", "Our own script averages the atoms' charges, and gives any maximum of the density on a bond between two like atoms of a non-metal or metalloid to those atoms.", "The values leave out spin–orbit coupling.", "The remaining notes are on the crystal's structure and ground state.", "Without spin–orbit coupling, the gap in r²SCAN+rVV10 of a halide of Tl or Pb is typically about 10% too narrow.", "With spin–orbit coupling a gap in r²SCAN+rVV10 is usually too narrow, so it needn't be nearer the real one than the gap without."], "values": {"mean_charges_e": {"Tl": 0.66, "I": -0.58, "Br": -0.67}, "mean_basin_volumes_Å3": {"Tl": 33.0, "I": 48.9, "Br": 39.0}}, "structure": {"cell": {"a": 8.103, "b": 14.234, "c": 8.158, "beta": 109.99}, "sites": [["Tl", "4i", 0.2649, 0, 0.7508], ["Tl", "8j", 0.2397, 0.3274, 0.7404], ["I", "2a", 0, 0, 0], ["Br", "2d", 0, 0.5, 0.5], ["Br", "4g", 0, 0.3275, 0], ["Br", "4h", 0, 0.1566, 0.5]], "relaxed_in": "r²SCAN+rVV10", "starting_structure": "a calculated one from the Alexandria database"}, "ground_state": {"method": "r²SCAN+rVV10", "program": "our DFT code", "energy_above_hull_meV_per_atom": 34, "magnetic_order": "none"}, "run_times": {"this_property": ["Our DFT code, r²SCAN+rVV10 single point with Bader charges (12 atoms, 100 k-points): 17 s on 16 vCPUs (Intel Xeon)."]}}